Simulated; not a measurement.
{"formula": "ScZn11Ga", "space_group": "C2/m", "property": "plasma frequency and Fermi velocity", "method": {"name": "r²SCAN", "program": "The DFT code and BoltzTraP2 26.3.1", "known_error": "In our tests on 28 metals, its plasma frequencies missed the measured ones by 13% in the median and were mostly too high, most of all in the magnets Fe and FeSn, at 1.7 and 2.6 times the measured."}, "notes": ["BoltzTraP2 interpolated the bands from 2390 irreducible k-points. The sums over the Fermi surface are at 300 K, without spin–orbit coupling. The plasma frequency is Drude's, unscreened. All electrons are taken to have one mean free path λ, which isn't calculated. Correlations that make electrons heavier are left out."], "values": {"plasma_frequency_eV": 5.64, "rms_fermi_velocity_1e5_m_per_s": 9.03, "resistivity_times_mean_free_path_1e-16_ohm_m2": 14.8, "lowest_plasma_frequency_eV": 5.08, "highest_plasma_frequency_eV": 6.59, "resistivity_times_mean_free_path_along_best_axis_1e-16_ohm_m2": 11.2, "resistivity_times_mean_free_path_along_worst_axis_1e-16_ohm_m2": 17.7}, "structure": {"cell": {"a": 5.169, "b": 12.247, "c": 6.636, "beta": 112.86}, "sites": [["Sc", "2a", 0, 0, 0], ["Zn", "2c", 0, 0, 0.5], ["Zn", "4e", 0.25, 0.25, 0], ["Zn", "8j", 0.1109, 0.3922, 0.213], ["Zn", "8j", 0.1677, 0.1775, 0.3512], ["Ga", "2d", 0, 0.5, 0.5]], "relaxed_in": "r²SCAN", "starting_structure": "a calculated one from the Alexandria database"}, "ground_state": {"method": "r²SCAN", "program": "dft", "energy_above_hull_meV_per_atom": 26, "magnetic_order": "none"}, "notes_on_the_results": {"notes": ["The plasma frequency is 6.59 eV at 2° from a, 5.13 at 2° from the normal to the ab plane and 5.08 along b, with a root mean square of 5.64. On their own k-mesh, these sums have 0.22 states per eV and atom at the Fermi level.", "The resistivity times λ is 11.2 × 10⁻¹⁶ Ω m² at 3° from a, 17.6 at 3° from the normal to the ab plane and 17.7 along b, with a harmonic mean of 14.8."]}, "run_times": {"this_property": ["r²SCAN single point with band energies, 7 runs (13 atoms, 240 k-points): from 14 s (bands at 124 k-points) to 67 s (bands at 2,390 k-points) on 16 vCPUs (AMD EPYC), summing to 3.5 min.", "BoltzTraP2, band interpolation and Boltzmann transport, 4 runs (13 atoms, 4 bands): from 10 s (124 irreducible k-points) to 32 s (2,390 irreducible k-points) on 4 vCPUs (Intel Xeon), summing to 65 s.", "Together these used 60 vCPU-minutes."]}}